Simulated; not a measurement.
{"material": "AuCu₃ on GaN(0001)", "family": "contacts to nitride semiconductors", "design": {"semiconductor": "GaN", "face": "(0001)", "contact": "AuCu3"}, "name": "AuCu₃ on GaN(0001)", "semiconductor": "GaN", "semiconductor_face": "(0001)", "contact": "AuCu3", "contact_structure": "relaxed from COD 9013496", "contact_space_group": "Pm-3m", "spin": "none, so any magnetic order is left out", "terminating_element": null, "segregated_element": null, "method": "Periodic cells of alternating semiconductor and contact, each with two interfaces and its own orientation of the contact, which takes the strain. The learned potential PET-MAD chose each cell's endings and arrangement. Our DFT code then relaxed all but the semiconductor's middle in r²SCAN (PAW, 480 eV). A barrier joins r²SCAN's Fermi level to the bulk's HSE06 band edges through the electrostatic potential in that middle, with spin–orbit coupling in the valence edge. It is the named face's, and the interface energy is the mean of that face's and the opposite one's. The interface energy is against the bulk semiconductor and the strained contact, whose strain energy is the learned potential's, at the chemical potentials given, which are in the middle of any range that is left free, and against the pure element for any added atoms. That with no reservoir has each cell at the potentials that favour it least, of those that the two crystals allow. A relaxation has settled once its forces are under 0.12 eV/Å and the next step promises under 0.03 eV, or once they are under 0.35 eV/Å and two steps have gained under 0.03 eV.", "check_against_measurements": {"summary": "This method failed its comparison with measurements on such contacts. Against published electron barriers of 13 contacts on GaN and AlN, it was 1.16 eV off (root mean square), though studies of n-type and p-type layers differ by more than that among themselves. Within one study, the difference between two contacts was 1.00 eV off, which is worse than the 0.42 eV of predicting none. AlGaN₂, BN, most compounds and interface energies are unchecked. That comparison came before the search was made to favour stoichiometric faces, and a rerun of most of its cases was still worse than predicting none. The calculated gaps of GaN and AlN are 3.15 and 5.61 eV, against a measured 3.43 (Liu et al., MRS Proceedings) and 6.02 (Physical Review B 82, 075208, 2010). So these values are this method's, and aren't known to be a real contact's.", "properties": {}}, "notes": ["on this polar face the barrier is rough, as the potential's slope in the semiconductor's middle is followed in a straight line to the face", "every interface is clean and at 0 K; the search lets the outer 3 to 4 Å of each crystal mix, which for a reactive metal can take up most or all of the contact, as that may be only 11 Å thick", "the search is short and can miss the lowest arrangement, and the barriers have no image lowering or band bending", "the k-mesh is shifted to leave out the zone's centre, so states at a band's very edge aren't sampled; a negative barrier means that the Fermi level lies in the band, and its size is rough", "VASP supplied the band edges' small steps from the k-mesh to the true extrema, and the spin–orbit shift", "in choosing the cells, any more or less N than a stoichiometric face has was priced at whichever end of the semiconductor's range of chemical potentials favours it least", "the search could add or remove outer atoms, so the element that meets the contact needn't be the one that usually ends this face"], "electron_barrier_eV": 1.07, "hole_barrier_eV": 2.08, "hse06_band_gap_eV": 3.15, "interface_energy_J_per_m2": 1.57, "interface_energy_with_no_reservoir_J_per_m2": 1.6, "values_are": "means over the cells", "cells_without_a_result": 0, "barrier_standard_error_eV": 0.19, "barrier_standard_error_is": "from the 0.27 eV by which such a contact's cells usually scatter", "chemical_potentials_against_the_elements_eV": {"Ga": -0.65, "N": -0.65, "Au": -0.08, "Cu": -0.03}, "cells": [{"contact_face": "(100)", "contact_strains_percent": [4.6, 0.6], "area_angstrom2": 44.0, "formula": "Au12Cu36Ga45N45", "electron_barrier_eV": 1.18, "hole_barrier_eV": 1.97, "interface_energy_J_per_m2": 1.54, "rough_electron_barrier_at_the_opposite_face_eV": 2.03, "k_mesh": [6, 4, 1], "largest_force_eV_per_angstrom": 0.104, "relaxation_settled": true, "thickest_mixed_layer_angstrom": 0.0, "contact_atoms": 48, "contact_atoms_over_3.6_angstrom_from_the_semiconductors": 36, "structure_from_the_learned_potential": {"lattice_angstrom": [[0.0, 5.523, 0.0], [-7.971, -2.761, 0.0], [-2.942, -0.842, 38.182]], "species": ["Cu", "Cu", "Cu", "Au", "Au", "Au", "Cu", "Cu", "Cu", "Cu", "Cu", "Cu", "N", "N", "N", "N", "N", "Ga", "Ga", "Ga", "Ga", "Ga", "N", "N", "N", "N", "N", "Ga", "Ga", "Ga", "Ga", "Ga", "N", "N", "N", "N", "N", "Ga", "Ga", "Ga", "Ga", "Ga", "N", "N", "N", "N", "N", "Ga", "Ga", "Ga", "Ga", "Ga", "N", "N", "N", "N", "N", "Ga", "Ga", "Ga", "Ga", "Ga", "N", "N", "N", "N", "N", "Ga", "Ga", "Ga", "Ga", "Ga", "N", "N", "N", "N", "N", "Ga", "Ga", "Ga", "Ga", "Ga", "N", "N", "N", "N", "N", "Ga", "Ga", "Ga", "Ga", "Ga", "N", "N", "N", "N", "N", "Ga", "Ga", "Ga", "Ga", "Ga", "Au", "Au", "Au", "Cu", "Cu", "Cu", "Cu", "Cu", "Cu", "Cu", "Cu", "Cu", "Cu", "Au", "Cu", "Au", "Cu", "Au", "Cu", "Cu", "Cu", "Cu", "Cu", "Cu", "Cu", "Au", "Cu", "Au", "Cu", "Au", "Cu", "Cu", "Cu", "Cu", "Cu", "Cu"], "cartesian_positions_angstrom": [[-7.384, 1.433, -14.386], [-2.094, 1.433, -14.379], [-4.736, -1.294, -14.354], [-2.07, 4.217, -14.327], [-4.738, 1.428, -14.315], [-7.403, -1.312, -14.329], [-3.486, 2.918, -12.487], [-3.331, 0.099, -12.541], [-5.966, 2.93, -12.497], [-6.182, 0.113, -12.539], [-0.952, 2.699, -12.53], [-0.543, -0.065, -12.53], [-4.776, 2.778, -10.779], [-1.594, 2.757, -10.686], [0.005, 5.516, -10.669], [-3.186, -0.014, -10.636], [-6.37, -0.011, -10.637], [-3.183, 1.82, -10.062], [-6.372, 1.823, -10.061], [-4.777, -0.931, -10.054], [-1.595, 4.587, -10.051], [-7.962, -0.935, -10.053], [-3.192, 1.847, -8.099], [-6.366, 1.847, -8.098], [-4.78, -0.928, -8.087], [-1.589, 4.601, -8.084], [-0.001, 1.842, -8.086], [-3.187, 0.0, -7.47], [-6.374, 0.001, -7.47], [-7.967, -2.76, -7.466], [-1.593, 2.762, -7.464], [-4.78, 2.763, -7.456], [-6.375, 0.002, -5.509], [-3.187, 0.002, -5.508], [-4.781, 2.76, -5.501], [0.002, -0.002, -5.506], [-1.593, 2.759, -5.505], [0.003, 1.841, -4.875], [-4.781, -0.919, -4.874], [-6.376, 1.841, -4.872], [-1.594, 4.602, -4.875], [-3.186, 1.841, -4.872], [0.0, 1.841, -2.917], [-4.783, -0.92, -2.917], [-6.377, 1.841, -2.917], [-1.594, 4.602, -2.917], [-3.188, 1.841, -2.917], [-6.377, 0.0, -2.277], [-3.188, 0.0, -2.277], [-4.783, 2.761, -2.277], [0.0, 0.0, -2.277], [-1.594, 2.761, -2.277], [-6.377, 0.0, -0.32], [-3.188, 0.0, -0.32], [-4.783, 2.761, -0.32], [0.0, 0.0, -0.32], [-1.594, 2.761, -0.32], [0.0, 1.841, 0.32], [-4.783, -0.92, 0.32], [-6.377, 1.841, 0.32], [-1.594, 4.602, 0.32], [-3.188, 1.841, 0.32], [0.0, 1.841, 2.277], [-4.783, -0.92, 2.277], [-6.377, 1.841, 2.277], [-1.594, 4.602, 2.277], [-3.188, 1.841, 2.277], [-6.377, 0.0, 2.917], [-3.188, 0.0, 2.917], [-4.783, 2.761, 2.917], [0.0, 0.0, 2.917], [-1.594, 2.761, 2.917], [-6.38, -0.002, 4.878], [-3.188, -0.003, 4.877], [-4.785, 2.758, 4.876], [-0.002, 0.001, 4.876], [-1.595, 2.761, 4.877], [-0.003, 1.84, 5.508], [-4.784, -0.923, 5.5], [-6.381, 1.84, 5.503], [-1.592, 4.601, 5.506], [-3.188, 1.84, 5.501], [-3.188, 1.836, 7.465], [-4.787, -0.93, 7.463], [-6.387, 1.839, 7.468], [-1.59, 4.602, 7.472], [-0.006, 1.84, 7.477], [-4.787, 2.748, 8.077], [-3.191, -0.007, 8.075], [-6.378, -0.0, 8.082], [-1.6, 2.766, 8.096], [-7.972, -2.757, 8.107], [-3.2, -0.018, 10.039], [-4.79, 2.728, 10.048], [-6.371, -0.002, 10.049], [-1.61, 2.775, 10.074], [-7.971, -2.744, 10.095], [-4.787, -0.939, 10.678], [-3.193, 1.822, 10.717], [-0.006, 1.875, 10.735], [-1.599, 4.621, 10.758], [-6.388, 1.83, 10.761], [-2.357, 0.614, 12.95], [-7.677, 0.628, 12.945], [-5.029, 3.384, 12.971], [-7.677, -2.138, 13.081], [-2.372, 3.372, 13.077], [-5.023, 0.609, 13.098], [-1.03, 1.995, 14.795], [-1.043, 4.751, 14.798], [-6.355, -0.775, 14.803], [-3.686, 1.984, 14.797], [-3.694, -0.78, 14.801], [-6.354, 1.992, 14.802], [-5.022, 0.602, 16.606], [-5.02, 3.362, 16.619], [-2.364, 3.364, 16.61], [-2.364, 0.604, 16.614], [-7.68, -2.156, 16.61], [-7.678, 0.605, 16.614], [-6.352, -0.778, 18.422], [-3.694, -0.777, 18.424], [-3.693, 1.98, 18.425], [-1.038, 1.984, 18.423], [-1.037, 4.744, 18.423], [-6.353, 1.983, 18.423], [-5.024, 0.602, 20.231], [-5.024, 3.362, 20.23], [-2.365, 3.363, 20.232], [-2.363, 0.601, 20.231], [-7.68, -2.159, 20.23], [-7.679, 0.604, 20.23], [-6.355, -0.779, 22.035], [-3.694, -0.781, 22.032], [-3.698, 1.978, 22.035], [-1.034, 1.982, 22.036], [-1.03, 4.748, 22.045], [-6.358, 1.988, 22.047]]}, "structure_relaxed_in_r2scan": {"lattice_angstrom": [[0.0, 5.523, 0.0], [-7.971, -2.761, 0.0], [-2.941, -0.844, 38.162]], "species": ["Cu", "Cu", "Cu", "Au", "Au", "Au", "Cu", "Cu", "Cu", "Cu", "Cu", "Cu", "N", "N", "N", "N", "N", "Ga", "Ga", "Ga", "Ga", "Ga", "N", "N", "N", "N", "N", "Ga", "Ga", "Ga", "Ga", "Ga", "N", "N", "N", "N", "N", "Ga", "Ga", "Ga", "Ga", "Ga", "N", "N", "N", "N", "N", "Ga", "Ga", "Ga", "Ga", "Ga", "N", "N", "N", "N", "N", "Ga", "Ga", "Ga", "Ga", "Ga", "N", "N", "N", "N", "N", "Ga", "Ga", "Ga", "Ga", "Ga", "N", "N", "N", "N", "N", "Ga", "Ga", "Ga", "Ga", "Ga", "N", "N", "N", "N", "N", "Ga", "Ga", "Ga", "Ga", "Ga", "N", "N", "N", "N", "N", "Ga", "Ga", "Ga", "Ga", "Ga", "Au", "Au", "Au", "Cu", "Cu", "Cu", "Cu", "Cu", "Cu", "Cu", "Cu", "Cu", "Cu", "Au", "Cu", "Au", "Cu", "Au", "Cu", "Cu", "Cu", "Cu", "Cu", "Cu", "Cu", "Au", "Cu", "Au", "Cu", "Au", "Cu", "Cu", "Cu", "Cu", "Cu", "Cu"], "cartesian_positions_angstrom": [[-7.388, 1.436, -14.353], [-2.094, 1.436, -14.343], [-4.739, -1.285, -14.328], [-2.075, 4.216, -14.323], [-4.74, 1.437, -14.309], [-7.406, -1.308, -14.32], [-3.492, 2.919, -12.487], [-3.336, 0.107, -12.543], [-5.968, 2.927, -12.496], [-6.171, 0.118, -12.542], [-0.94, 2.713, -12.52], [-0.564, -0.046, -12.524], [-4.778, 2.782, -10.77], [-1.596, 2.758, -10.682], [0.0, 5.517, -10.667], [-3.19, -0.011, -10.64], [-6.371, -0.008, -10.641], [-3.188, 1.821, -10.063], [-6.374, 1.825, -10.066], [-4.781, -0.927, -10.055], [-1.599, 4.588, -10.054], [-7.965, -0.934, -10.055], [-3.192, 1.844, -8.101], [-6.369, 1.844, -8.101], [-4.781, -0.929, -8.087], [-1.592, 4.598, -8.086], [0.0, 1.839, -8.088], [-3.188, -0.002, -7.47], [-6.374, -0.001, -7.47], [-7.968, -2.764, -7.468], [-1.594, 2.759, -7.466], [-4.781, 2.76, -7.458], [-6.376, 0.0, -5.507], [-3.187, 0.0, -5.507], [-4.782, 2.76, -5.501], [0.002, -0.002, -5.506], [-1.595, 2.759, -5.504], [0.001, 1.84, -4.878], [-4.782, -0.92, -4.877], [-6.376, 1.84, -4.875], [-1.593, 4.601, -4.878], [-3.187, 1.84, -4.875], [0.0, 1.841, -2.917], [-4.783, -0.92, -2.917], [-6.377, 1.841, -2.917], [-1.594, 4.602, -2.917], [-3.188, 1.841, -2.917], [-6.377, 0.0, -2.277], [-3.188, 0.0, -2.277], [-4.783, 2.761, -2.277], [0.0, 0.0, -2.277], [-1.594, 2.761, -2.277], [-6.377, 0.0, -0.32], [-3.188, 0.0, -0.32], [-4.783, 2.761, -0.32], [0.0, 0.0, -0.32], [-1.594, 2.761, -0.32], [0.0, 1.841, 0.32], [-4.783, -0.92, 0.32], [-6.377, 1.841, 0.32], [-1.594, 4.602, 0.32], [-3.188, 1.841, 0.32], [0.0, 1.841, 2.277], [-4.783, -0.92, 2.277], [-6.377, 1.841, 2.277], [-1.594, 4.602, 2.277], [-3.188, 1.841, 2.277], [-6.377, 0.0, 2.917], [-3.188, 0.0, 2.917], [-4.783, 2.761, 2.917], [0.0, 0.0, 2.917], [-1.594, 2.761, 2.917], [-6.381, -0.004, 4.875], [-3.188, -0.005, 4.874], [-4.785, 2.754, 4.872], [-0.002, -0.0, 4.873], [-1.594, 2.76, 4.874], [-0.004, 1.837, 5.515], [-4.785, -0.927, 5.501], [-6.383, 1.839, 5.507], [-1.591, 4.599, 5.512], [-3.188, 1.837, 5.504], [-3.186, 1.832, 7.459], [-4.788, -0.937, 7.453], [-6.389, 1.836, 7.462], [-1.588, 4.598, 7.469], [-0.008, 1.836, 7.475], [-4.787, 2.74, 8.088], [-3.193, -0.014, 8.084], [-6.376, -0.006, 8.09], [-1.602, 2.761, 8.114], [-7.972, -2.762, 8.127], [-3.206, -0.037, 10.027], [-4.785, 2.708, 10.042], [-6.368, -0.017, 10.034], [-1.607, 2.765, 10.076], [-7.972, -2.754, 10.103], [-4.791, -0.958, 10.698], [-3.187, 1.8, 10.734], [0.001, 1.873, 10.758], [-1.606, 4.613, 10.781], [-6.384, 1.81, 10.769], [-2.356, 0.63, 12.96], [-7.684, 0.647, 12.94], [-5.025, 3.404, 12.997], [-7.676, -2.118, 13.085], [-2.367, 3.384, 13.077], [-5.024, 0.618, 13.069], [-1.026, 2.005, 14.814], [-1.044, 4.763, 14.808], [-6.359, -0.755, 14.823], [-3.687, 1.988, 14.807], [-3.694, -0.76, 14.822], [-6.354, 1.996, 14.808], [-5.022, 0.613, 16.6], [-5.021, 3.366, 16.616], [-2.367, 3.372, 16.603], [-2.364, 0.614, 16.618], [-7.68, -2.149, 16.602], [-7.681, 0.618, 16.616], [-6.351, -0.772, 18.417], [-3.695, -0.773, 18.417], [-3.697, 1.99, 18.425], [-1.038, 1.992, 18.418], [-1.034, 4.75, 18.421], [-6.352, 1.99, 18.422], [-5.023, 0.605, 20.235], [-5.026, 3.369, 20.229], [-2.365, 3.368, 20.238], [-2.365, 0.604, 20.227], [-7.681, -2.15, 20.236], [-7.678, 0.607, 20.228], [-6.353, -0.773, 22.034], [-3.692, -0.776, 22.029], [-3.699, 1.982, 22.028], [-1.038, 1.985, 22.031], [-1.032, 4.752, 22.038], [-6.358, 1.99, 22.035]]}}, {"contact_face": "(111)", "contact_strains_percent": [4.6, 4.6], "area_angstrom2": 26.4, "formula": "Au8Cu19Ga27N27", "electron_barrier_eV": 0.96, "hole_barrier_eV": 2.19, "interface_energy_J_per_m2": 1.61, "rough_electron_barrier_at_the_opposite_face_eV": 2.5, "k_mesh": [6, 6, 1], "largest_force_eV_per_angstrom": 0.038, "relaxation_settled": true, "thickest_mixed_layer_angstrom": 0.0, "contact_atoms": 27, "contact_atoms_over_3.6_angstrom_from_the_semiconductors": 20, "structure_from_the_learned_potential": {"lattice_angstrom": [[0.0, 5.523, 0.0], [-4.783, -2.761, 0.0], [-0.724, -1.28, 38.212]], "species": ["Cu", "Cu", "Cu", "Au", "Au", "Cu", "Cu", "N", "N", "N", "Ga", "Ga", "Ga", "N", "N", "N", "Ga", "Ga", "Ga", "N", "N", "N", "Ga", "Ga", "Ga", "N", "N", "N", "Ga", "Ga", "Ga", "N", "N", "N", "Ga", "Ga", "Ga", "N", "N", "N", "Ga", "Ga", "Ga", "N", "N", "N", "Ga", "Ga", "Ga", "N", "N", "N", "Ga", "Ga", "Ga", "N", "N", "N", "Ga", "Ga", "Ga", "Au", "Cu", "Cu", "Au", "Au", "Cu", "Cu", "Cu", "Cu", "Cu", "Cu", "Au", "Cu", "Cu", "Cu", "Au", "Cu", "Cu", "Cu", "Au"], "cartesian_positions_angstrom": [[-3.843, -2.238, -14.649], [-1.51, 1.714, -14.646], [-1.601, -0.904, -14.614], [-4.022, 0.532, -14.573], [-0.526, 0.332, -12.651], [-1.144, 3.069, -12.585], [-3.108, -0.651, -12.518], [-1.571, 2.779, -10.703], [-3.183, -0.035, -10.675], [-0.013, 0.01, -10.575], [-3.164, 1.828, -10.162], [0.002, 1.864, -10.026], [-1.604, 4.588, -10.013], [-3.18, 1.838, -8.134], [-0.001, 1.849, -8.064], [-1.596, 4.597, -8.057], [-4.767, 2.756, -7.483], [-3.188, 0.015, -7.468], [-1.605, 2.753, -7.462], [-3.188, 0.004, -5.501], [0.006, -0.002, -5.51], [-1.597, 2.759, -5.497], [0.002, 1.84, -4.88], [-1.591, -0.919, -4.881], [-3.189, 1.841, -4.872], [0.0, 1.841, -2.917], [-1.594, -0.92, -2.917], [-3.188, 1.841, -2.917], [-3.188, 0.0, -2.277], [0.0, 0.0, -2.277], [-1.594, 2.761, -2.277], [-3.188, 0.0, -0.32], [0.0, 0.0, -0.32], [-1.594, 2.761, -0.32], [0.0, 1.841, 0.32], [-1.594, -0.92, 0.32], [-3.188, 1.841, 0.32], [0.0, 1.841, 2.277], [-1.594, -0.92, 2.277], [-3.188, 1.841, 2.277], [-3.188, 0.0, 2.917], [0.0, 0.0, 2.917], [-1.594, 2.761, 2.917], [-3.189, -0.0, 4.876], [-0.003, -0.001, 4.879], [-1.595, 2.762, 4.876], [-0.001, 1.842, 5.502], [-1.597, -0.922, 5.509], [-3.188, 1.841, 5.5], [-3.187, 1.841, 7.461], [-0.002, 1.844, 7.464], [-1.601, -0.924, 7.479], [-4.779, -2.759, 8.074], [-3.198, 0.009, 8.09], [-1.596, 2.751, 8.094], [-4.778, 2.762, 10.027], [-3.202, 0.017, 10.065], [-1.595, 2.743, 10.076], [-1.594, -0.917, 10.637], [-3.201, 1.856, 10.766], [-4.775, -0.932, 10.745], [-3.908, -2.092, 12.988], [-1.471, 1.992, 13.103], [-3.9, 0.608, 13.099], [-1.479, -0.782, 13.155], [-3.046, 1.936, 15.262], [-0.672, 3.346, 15.265], [-3.033, -0.793, 15.298], [-0.692, 0.559, 15.301], [-4.655, 1.951, 17.352], [-2.264, 0.581, 17.362], [-2.258, 3.332, 17.352], [-4.648, -0.809, 17.358], [-1.454, 1.962, 19.432], [-3.85, -2.202, 19.431], [-3.862, 0.578, 19.43], [-1.475, -0.799, 19.446], [-3.115, -0.818, 21.519], [-0.671, 3.362, 21.527], [-0.641, 0.592, 21.505], [-3.028, 1.93, 21.511]]}, "structure_relaxed_in_r2scan": {"lattice_angstrom": [[0.0, 5.523, 0.0], [-4.783, -2.761, 0.0], [-0.714, -1.291, 38.171]], "species": ["Cu", "Cu", "Cu", "Au", "Au", "Cu", "Cu", "N", "N", "N", "Ga", "Ga", "Ga", "N", "N", "N", "Ga", "Ga", "Ga", "N", "N", "N", "Ga", "Ga", "Ga", "N", "N", "N", "Ga", "Ga", "Ga", "N", "N", "N", "Ga", "Ga", "Ga", "N", "N", "N", "Ga", "Ga", "Ga", "N", "N", "N", "Ga", "Ga", "Ga", "N", "N", "N", "Ga", "Ga", "Ga", "N", "N", "N", "Ga", "Ga", "Ga", "Au", "Cu", "Cu", "Au", "Au", "Cu", "Cu", "Cu", "Cu", "Cu", "Cu", "Au", "Cu", "Cu", "Cu", "Au", "Cu", "Cu", "Cu", "Au"], "cartesian_positions_angstrom": [[-3.842, -2.219, -14.63], [-1.534, 1.706, -14.623], [-1.621, -0.902, -14.6], [-4.053, 0.543, -14.53], [-0.528, 0.327, -12.645], [-1.118, 3.06, -12.572], [-3.113, -0.674, -12.507], [-1.574, 2.779, -10.71], [-3.182, -0.03, -10.684], [-0.014, 0.011, -10.597], [-3.167, 1.83, -10.157], [0.001, 1.862, -10.025], [-1.602, 4.59, -10.013], [-3.181, 1.839, -8.143], [-0.001, 1.848, -8.071], [-1.596, 4.598, -8.064], [-4.768, 2.756, -7.477], [-3.188, 0.014, -7.464], [-1.605, 2.754, -7.459], [-3.188, 0.005, -5.502], [0.005, -0.002, -5.511], [-1.597, 2.759, -5.5], [0.001, 1.839, -4.88], [-1.592, -0.919, -4.881], [-3.189, 1.842, -4.872], [0.0, 1.841, -2.917], [-1.594, -0.92, -2.917], [-3.188, 1.841, -2.917], [-3.188, 0.0, -2.277], [0.0, 0.0, -2.277], [-1.594, 2.761, -2.277], [-3.188, 0.0, -0.32], [0.0, 0.0, -0.32], [-1.594, 2.761, -0.32], [0.0, 1.841, 0.32], [-1.594, -0.92, 0.32], [-3.188, 1.841, 0.32], [0.0, 1.841, 2.277], [-1.594, -0.92, 2.277], [-3.188, 1.841, 2.277], [-3.188, 0.0, 2.917], [0.0, 0.0, 2.917], [-1.594, 2.761, 2.917], [-3.19, -0.001, 4.877], [-0.004, -0.001, 4.881], [-1.596, 2.763, 4.877], [-0.003, 1.843, 5.501], [-1.599, -0.922, 5.51], [-3.189, 1.84, 5.5], [-3.189, 1.841, 7.458], [-0.005, 1.845, 7.461], [-1.606, -0.925, 7.477], [-4.782, -2.759, 8.078], [-3.202, 0.008, 8.099], [-1.599, 2.75, 8.103], [-4.787, 2.762, 10.024], [-3.209, 0.014, 10.069], [-1.6, 2.746, 10.081], [-1.6, -0.916, 10.662], [-3.21, 1.857, 10.768], [-4.782, -0.936, 10.761], [-3.896, -2.083, 12.994], [-1.458, 2.004, 13.115], [-3.875, 0.619, 13.098], [-1.466, -0.765, 13.17], [-3.043, 1.942, 15.264], [-0.664, 3.348, 15.272], [-3.022, -0.792, 15.303], [-0.694, 0.558, 15.314], [-4.662, 1.95, 17.345], [-2.264, 0.579, 17.358], [-2.25, 3.335, 17.341], [-4.645, -0.813, 17.35], [-1.444, 1.964, 19.433], [-3.848, -2.205, 19.426], [-3.864, 0.574, 19.424], [-1.478, -0.8, 19.446], [-3.127, -0.832, 21.512], [-0.673, 3.363, 21.519], [-0.639, 0.591, 21.496], [-3.029, 1.913, 21.494]]}}], "run_times": ["structure search with the learned potential PET-MAD, 2 runs (81 to 138 atoms): 602 to 1,031 s each on 16 vCPUs (AMD EPYC).", "r²SCAN relaxation in our DFT code, 2 runs (81 to 138 atoms): 110 to 208 s each on 16 vCPUs (AMD EPYC).", "r²SCAN single point in our DFT code (138 atoms): 932 s on 16 vCPUs (AMD EPYC).", "r²SCAN single point in our DFT code (81 atoms): 255 s on 16 vCPUs (Intel Xeon)."]}